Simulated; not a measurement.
{"formula": "Sr2AuGaN", "space_group": "P2_1/m", "property": "band gap", "method": {"name": "HSE06, without phonons or spin–orbit coupling", "program": "dft", "known_error": "In our tests HSE06 closed several narrow gaps, of up to 0.3 eV, and an optical one of 0.75 eV. A zero can also be false where the real crystal has a lower symmetry."}, "notes": ["The calculation keeps the crystal's symmetry, so it could miss a gap that needs orbitals or charges to order, or atoms to pair."], "values": {"band_gap_eV": 0.0, "band_gap_with_spin_orbit_eV": null}, "structure": {"cell": {"a": 7.269, "b": 4.098, "c": 8.322, "beta": 108.07}, "sites": [["Sr", "2e", 0.1802, 0.25, 0.3891], ["Sr", "2e", 0.191, 0.25, 0.9525], ["Au", "2e", 0.6729, 0.25, 0.2979], ["Ga", "2e", 0.553, 0.25, 0.748], ["N", "2e", 0.8232, 0.25, 0.832]], "relaxed_in": "r²SCAN", "starting_structure": "a calculated one from the Alexandria database"}, "ground_state": {"method": "r²SCAN", "program": "dft", "energy_above_hull_meV_per_atom": 51, "band_gap_eV": 0.0, "band_gap_with_spin_orbit_eV": 0.0, "magnetic_order": "none"}, "notes_on_the_results": {"notes": ["HSE06 with spin–orbit coupling wasn't run, since so plain a metal would have no gap with it either."]}, "run_times": {"this_property": ["HSE06 single point with band energies (10 atoms, 72 k-points, bands at 11 k-points): 31 s on 16 vCPUs (AMD EPYC)."]}}